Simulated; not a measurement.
{"formula": "Ba3Mg2", "space_group": "P4/mmm", "property": "orbital make-up of the electronic states", "method": {"name": "r²SCAN, with Löwdin's projections of the states", "program": "our DFT code", "known_error": "In our tests on 61 crystals, our DFT code and VASP agreed within 0.05 eV on a centre and 1 point on a share nine times in ten, but another choice of orbitals often changes a share by 10 to 60% of itself, and typically moves a centre by 0.1 eV, or by 0.3 for an early metal's d and 0.7 for a metal's p."}, "notes": ["Our DFT code projects the states on free atoms' orbitals, made orthogonal by Löwdin's method, and our own script averages over energy, so counts and shares are approximate."], "caution": "Some of these results are doubtful; see the notes after them.", "values": {"filled_shells": null, "shares_at_the_fermi_level_percent": null}, "structure": {"cell": {"a": 4.392, "c": 24.481}, "sites": [["Ba", "1a", 0, 0, 0], ["Ba", "1d", 0.5, 0.5, 0.5], ["Ba", "2g", 0, 0, 0.1788], ["Ba", "2g", 0, 0, 0.3556], ["Mg", "2h", 0.5, 0.5, 0.0883], ["Mg", "2h", 0.5, 0.5, 0.2676]], "relaxed_in": "r²SCAN", "starting_structure": "a calculated one from the Alexandria database"}, "ground_state": {"method": "r²SCAN", "program": "our DFT code", "energy_above_hull_meV_per_atom": 16, "magnetic_order": "ferromagnetic", "kind_of_order_is_decided_in_this_method": false}, "notes_on_the_results": {"notes": ["A run for this analysis departs from the ground state's: a moment differs by 0.16 μB. So one of the two isn't converged, or they are in different states. For that reason its figures, which follow, don't count as the crystal's values. Filled states per atom, of the shells that this analysis covers, with their centre, and in brackets their mean energies around the 10% and the 90% mark: Ba 5p, 6.0 electrons at −14.43 eV (−14.88 to −14.15). Energies are from the Fermi level, and states are counted down to −17 eV. A shell may have gaps between its marks, and a little weight in a distant band can pull either one far out.", "A run for this analysis departs from the ground state's: a moment differs by 0.16 μB. So one of the two isn't converged, or they are in different states. For that reason its figures, which follow, don't count as the crystal's values. States at the Fermi level, per eV and per atom of each element: Ba 5d 1.050. So the states there are 72% Ba 5d and 28% in other orbitals. The d shell of Ba is wide enough to take in part of its neighbours' states, so its share can be too high. All the states, of both spins, per eV and atom: 0.871 at the Fermi level. Below it they average 1.078 over 0.3 eV and 0.762 over 1.5 eV, and above it 1.001 and 1.051. Within 1.5 eV of the Fermi level, and averaged over about 0.1 eV, that density is highest (1.42) at +0.40 eV. It is lowest (0.23) at the lower end of that range.", "The remaining notes are on the crystal's structure and ground state.", "The magnetic order is undecided, since no order with opposed spins was tried. DFT often gives a metal weak moments that the real one lacks, so this one's may not be real."]}, "run_times": {"this_property": ["Our DFT code, r²SCAN single point with density of states, 8 runs (10 atoms, 675-point k-mesh for the density of states, spin-polarised): from 71 s (192 k-points) to 2.1 min (432 k-points) on 16 vCPUs (AMD EPYC), summing to 13 min.", "Of these, the runs added for the analysis of the shells (methods run: r²SCAN) used 99 vCPU-minutes.", "Of these, the runs added for the analysis of the Fermi level (methods run: r²SCAN) used 1.8 vCPU-hours.", "A calculation may also rest on runs that weren't added for it."]}}